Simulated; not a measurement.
{"formula": "MgNbIr2", "space_group": "P4/mmm", "property": "optical response and colour of a metal", "method": {"name": "r²SCAN", "program": "dft", "known_error": "In our tests on 21 metals, its reflectance near 633 nm missed the measured one by 4 percentage points in the median, but by 19 to 28 in copper, TiN and AuAl₂, and in an earlier test by 38 in VN."}, "notes": ["The spectrum is that of independent particles, without local fields or spin–orbit coupling. The free electrons' damping isn't calculated, but taken as 0.1 eV. The transitions between bands are smeared by 0.1 eV, and their lifetimes, which would smooth peaks and dips, are left out.", "A reflectance is a flat surface's at normal incidence, and the colour is that of its mirror reflection in daylight. They and ε are means over polarisations. The film is free-standing and has that mean ε, and the sunlight is AM1.5G. The sphere is far smaller than the wavelength, and a value for a range is a mean over photon energy.", "The lowest plasmon is taken as the first energy at which ε₁ rises through zero with an ε₂ under 2, or under 5 if that zero is sharp. The strongest peak of energy loss can lie far higher. Over 8 eV ε₁ often grazes zero, so the plasmon can be many eV wide, and another zero could have counted. Its energy hasn't been tested against measurement."], "structure": {"cell": {"a": 3.002, "c": 6.902}, "sites": [["Mg", "1a", 0, 0, 0], ["Nb", "1b", 0, 0, 0.5], ["Ir", "2h", 0.5, 0.5, 0.2526]], "relaxed_in": "r²SCAN", "starting_structure": "a calculated one from the Alexandria database"}, "values": {"unscreened_plasma_energy_of_free_electrons_eV": 6.59, "least_unscreened_plasma_energy_over_polarisations_eV": 6.09, "polarisation_of_plasmon_and_onset": "along c", "lowest_plasmon_eV": 16.19, "interband_onset_eV": null, "reflectance_percent": {"450 nm": 53, "550 nm": 55, "633 nm": 59, "650 nm": 60}, "permittivity_at_633_nm": {"ε1": -2.2, "ε2": 22}, "interband_ε2": {"0.5 eV": 26, "0.75 eV": 15, "1 eV": 14, "1.25 eV": 17, "1.5 eV": 24, "2 eV": 21, "3 eV": 17, "5 eV": 13}, "plasmonic_quality_−ε1/ε2_at_633_nm": 0.1, "colour_CIELAB": {"L*": 79, "a*": 4, "b*": 2, "C*": 4}, "sunlight_absorbed_by_an_opaque_piece_percent": 39, "daylight_through_a_10_nm_film_percent": 23, "width_of_hyperbolic_range_eV": 0.0, "absorption_of_a_small_sphere_in_water_um2_per_um3": {"400 to 700 nm": 14, "700 to 1350 nm": 5.4}, "mean_interband_ε2_from_800_to_2500_nm": 18}, "ground_state": {"method": "r²SCAN", "program": "dft", "energy_above_hull_meV_per_atom": 38, "magnetic_order": "none"}, "notes_on_the_results": {"notes": ["The free electrons' plasma energy is 6.59 eV (6.1 across c and 7.5 along c). The plasmon is given for light polarised along c, where the crystal conducts best. That polarisation's ε₁ first rises through zero at 2.58 eV, but with an ε₂ of 11 that is too damped to count as a plasmon. The lowest zero that is sharp, or has little loss, is the plasmon at 16.19 eV.", "Up to 8 eV, the mean ε₂ of the transitions between bands has local peaks of 26 at 1.7 eV and 18 at 4.4 eV. For light polarised along c, the ε₂ of the transitions between bands is already over 1 at 0.3 eV, the lowest energy that is looked at, so no onset is given. A clear window, in which it stays under 1 just above the plasmon, is looked for only where the plasmon lies under 5 eV.", "At 633 nm, by axis, ε is 3.5 + 24i across c and −14 + 19i along c. Depending on the polarisation, it reflects 54% across c and 69% along c, a contrast of 15 points.", "The absorption of a small sphere of it in water has no strong, clear peak between 0.5 and 5 eV, but rises to 42 μm² per μm³ by 5 eV. The sphere's plasmon needs ε₁ near −3.5 and a small ε₂.", "From 1.16 eV to 2.58 eV, ε₁ is negative for one polarisation and positive for another, and that is the widest of several such stretches. But to count as hyperbolic it has to be larger in size than ε₂ in both, and no such range is 0.05 eV wide. Within that stretch it comes nearest at 1.35 eV, where ε is 8.9 + 24i across c and −15 + 16i along c."]}, "run_times": {"this_property": ["r²SCAN single point with independent-particle optics (4 atoms, 968 k-points, 484-point k-mesh for the optics, 65 bands, k·p interpolation between the k-points): 47 s on 4 vCPUs (AMD EPYC)."]}}